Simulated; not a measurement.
{"formula": "LaPtAl11", "space_group": "C2/m", "property": "optical response and colour of a metal", "method": {"name": "r²SCAN", "program": "dft", "known_error": "In our tests on 21 metals, its reflectance near 633 nm missed the measured one by 4 percentage points in the median, but by 19 to 28 in copper, TiN and AuAl₂, and in an earlier test by 38 in VN."}, "notes": ["The spectrum is that of independent particles, without local fields or spin–orbit coupling. The free electrons' damping isn't calculated, but taken as 0.1 eV. The transitions between bands are smeared by 0.1 eV, and their lifetimes, which would smooth peaks and dips, are left out.", "A reflectance is a flat surface's at normal incidence, and the colour is that of its mirror reflection in daylight. They and ε are means over polarisations. The film is free-standing and has that mean ε, and the sunlight is AM1.5G. The sphere is far smaller than the wavelength, and a value for a range is a mean over photon energy.", "r²SCAN misplaces the f levels of La, so the transitions from or to them are unreliable.", "The lowest plasmon is taken as the first energy at which ε₁ rises through zero with an ε₂ under 2, or under 5 if that zero is sharp. The strongest peak of energy loss can lie far higher. Over 8 eV ε₁ often grazes zero, so the plasmon can be many eV wide, and another zero could have counted. Its energy hasn't been tested against measurement."], "structure": {"cell": {"a": 5.194, "b": 12.75, "c": 7.244, "beta": 110.06}, "sites": [["La", "2a", 0, 0, 0], ["Pt", "2d", 0, 0.5, 0.5], ["Al", "2c", 0, 0, 0.5], ["Al", "4e", 0.25, 0.25, 0], ["Al", "8j", 0.1111, 0.3896, 0.2293], ["Al", "8j", 0.1745, 0.1771, 0.3572]], "relaxed_in": "r²SCAN", "starting_structure": "a calculated one from the Alexandria database"}, "values": {"unscreened_plasma_energy_of_free_electrons_eV": 5.85, "least_unscreened_plasma_energy_over_polarisations_eV": 4.86, "polarisation_of_plasmon_and_onset": "in the direction in which the crystal conducts best", "lowest_plasmon_eV": 15.25, "interband_onset_eV": null, "reflectance_percent": {"450 nm": 74, "550 nm": 77, "633 nm": 78, "650 nm": 78}, "permittivity_at_633_nm": {"ε1": -27, "ε2": 29}, "interband_ε2": {"0.5 eV": 166, "0.75 eV": 108, "1 eV": 77, "1.25 eV": 62, "1.5 eV": 47, "2 eV": 28, "3 eV": 14, "5 eV": 5.1}, "plasmonic_quality_−ε1/ε2_at_633_nm": 0.94, "colour_CIELAB": {"L*": 90, "a*": 0, "b*": 3, "C*": 3}, "sunlight_absorbed_by_an_opaque_piece_percent": 21, "daylight_through_a_10_nm_film_percent": 13, "width_of_hyperbolic_range_eV": 0.0, "absorption_of_a_small_sphere_in_water_um2_per_um3": {"400 to 700 nm": 8.5, "700 to 1350 nm": 1.9}, "mean_interband_ε2_from_800_to_2500_nm": 85}, "ground_state": {"method": "r²SCAN", "program": "dft", "energy_above_hull_meV_per_atom": 79, "magnetic_order": "none"}, "notes_on_the_results": {"notes": ["The free electrons' plasma energy is 5.85 eV (6.6 at 32° from c, 5.9 at 12° from a and 4.9 along b). The plasmon is given for light polarised in the direction in which the crystal conducts best. With the transitions between bands, the lowest plasmon lies at 15.25 eV, where that polarisation's ε₁ rises through zero and ε₂, with the free electrons' part, is 0.29.", "For light polarised in the direction in which the crystal conducts best, the ε₂ of the transitions between bands is already over 1 at 0.3 eV, the lowest energy that is looked at, so no onset is given. A clear window, in which it stays under 1 just above the plasmon, is looked for only where the plasmon lies under 5 eV.", "At 633 nm, depending on the polarisation, the reflectance runs from 74 to 82%, a contrast of 8 points.", "The absorption of a small sphere of it in water has no strong, clear peak between 0.5 and 5 eV, but rises to 70 μm² per μm³ by 5 eV. The sphere's plasmon needs ε₁ near −3.5 and a small ε₂."]}, "run_times": {"this_property": ["r²SCAN single point with independent-particle optics (13 atoms, 324 k-points, 118 bands, k·p interpolation between the k-points): 56 s on 16 vCPUs (AMD EPYC)."]}}